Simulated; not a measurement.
{"formula": "Pd5AgBi2", "space_group": "I4/mmm", "property": "electric field gradients and quadrupole couplings", "method": {"name": "r²SCAN", "program": "our DFT code", "known_error": "In our tests on 74 crystals, 83 quadrupole couplings of various elements lay typically 10% from the measured ones, and within 25% four times in five, though small ones can be far off."}, "notes": ["The gradients are for atoms at rest. Vzz is the tensor's principal value of largest size. A coupling is the size of eQVzz/h, for the isotope's tabulated quadrupole moment Q (Stone, IAEA, INDC(NDS)-0833, 2021, and for Bi arXiv:2503.19488). A site's number counts its element's sites in the structure's order. The gradients are calculated with harder PAW data than usual, which can change the gradients at elements other than Bi by about a tenth.", "Spin–orbit coupling is left out, which can move the gradients at and beside Bi. In our tests it moved some heavy elements' by next to nothing, and Bi's in Bi₂Se₃ by over half."], "caution": "Some of these results are doubtful; see the notes after them.", "structure": {"cell": {"a": 4.993, "c": 11.601}, "sites": [["Pd", "2a", 0, 0, 0], ["Pd", "8g", 0, 0.5, 0.1206], ["Ag", "2b", 0, 0, 0.5], ["Bi", "4e", 0, 0, 0.2411]], "relaxed_in": "r²SCAN", "starting_structure": "a calculated one from the Alexandria database"}, "values": {"sites": {"Pd1": {"Vzz_1e21_V_per_m2": 5.96, "asymmetry": 0.0, "isotope": "105Pd", "quadrupole_coupling_size_MHz": 95.2, "highest_NQR_line_MHz": 28.6}, "Pd2": {"Vzz_1e21_V_per_m2": 0.71, "asymmetry": 0.4, "isotope": "105Pd", "quadrupole_coupling_size_MHz": 11.4, "highest_NQR_line_MHz": 3.32}, "Ag": {"Vzz_1e21_V_per_m2": 3.9, "asymmetry": 0.0}, "Bi": {"Vzz_1e21_V_per_m2": -6.64, "asymmetry": 0.0, "Vzz_axis": "along c (along its bonds to Ag and Pd)", "isotope": "209Bi", "quadrupole_coupling_size_MHz": 67.8, "highest_NQR_line_MHz": 11.3}}}, "ground_state": {"method": "r²SCAN", "program": "our DFT code", "energy_above_hull_meV_per_atom": 79, "magnetic_order": "none"}, "notes_on_the_results": {"notes": ["By Löwdin's projections, Bi's p orbital along the axis of Vzz holds 1.06 electrons, and the two across it 1.01 each on average. These counts move charge from anions to cations, so they compare only between sites with like neighbours, and to about 0.03 electron. In our tests an imbalance of under 0.2 electron followed the gradient poorly.", "The gradient at Pd1 and Pd2 is what is left of large parts that cancel. In our repeats of gradients over 0.3 × 10²¹ V/m² that passed our other checks, our DFT code's and VASP's sizes differed by over a quarter at 3 of 36 sites of Pd and 12 of 55 of Pt.", "At Pd1, Pd2 and Ag, a coarser mesh of k-points may change the gradient by up to a quarter, or by 0.04 × 10²¹ V/m² where it is small."]}, "run_times": {"this_property": ["Our DFT code, r²SCAN single point with electric field gradients (8 atoms, 3,087 k-points, 800 eV cutoff): 36 s on 16 vCPUs (AMD EPYC).", "Our DFT code, r²SCAN single point with electric field gradients (8 atoms, 1,600 k-points, 800 eV cutoff): 85 s on 4 vCPUs (AMD EPYC).", "Our DFT code, r²SCAN single point (8 atoms, 600 k-points): 25 s on 4 vCPUs (AMD EPYC).", "Together these used 17 vCPU-minutes."]}}